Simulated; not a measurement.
{"formula": "Ag2ZnSiS4", "space_group": "Pmn2_1", "property": "point defect", "of": {"defect": "Si vacancy"}, "method": {"name": "HSE06 supercell at one k-point, with the atoms held where r²SCAN left them after a search in PBEsol, and corrected for its size", "program": "VASP 6.6.1, with our DFT code for the band gap and the permittivities, and pydefect 0.10.1 for the correction"}, "notes": ["Charges from +2 to −4 were calculated, in a supercell of 48 atoms whose images lie 9.5 Å apart. There, at one mean-value k-point, away from Γ, VASP relaxed 53 defect structures with PBEsol, and then, with r²SCAN, the best at each charge that the defect held. A relaxation stops, often at its first step in the second functional, once it is predicted to gain under 4 meV more in the first or 8 meV in the second, and that gain is counted. One that runs out of steps may have up to 50 meV left. The size correction (after Kumagai and Oba) uses a static permittivity of 7.9 to 8.8 by axis.", "The remaining notes are on the crystal's structure and ground state.", "r²SCAN puts Cu's and Ag's filled d levels too high, so such a compound's gap is typically 0.6 to 1.1 eV too narrow, and can close."], "caution": "Some of these results are doubtful; see the notes after them.", "values": {"host_band_gap_eV": 2.54, "stable_charges": null, "transition_levels": [{"charges": "+2/+1", "above_valence_band_eV": 0.63, "below_conduction_band_eV": 1.91}, {"charges": "+1/-1", "above_valence_band_eV": null, "below_conduction_band_eV": null}, {"charges": "-1/-2", "above_valence_band_eV": null, "below_conduction_band_eV": null}]}, "structure": {"cell": {"a": 7.321, "b": 7.045, "c": 6.444}, "sites": [["Ag", "4b", 0.2395, 0.1662, 0], ["Zn", "2a", 0, 0.3614, 0.4809], ["Si", "2a", 0, 0.6637, 0.9849], ["S", "2a", 0, 0.3909, 0.8452], ["S", "2a", 0, 0.6522, 0.3152], ["S", "4b", 0.2387, 0.8196, 0.8904]], "relaxed_in": "r²SCAN", "starting_structure": "a calculated one from the Open Quantum Materials Database"}, "ground_state": {"method": "r²SCAN", "program": "our DFT code", "energy_above_hull_meV_per_atom": 14, "magnetic_order": "none"}, "notes_on_the_results": {"notes": ["VASP then ran HSE06 on eight of the defect's structures and on the perfect cell, with the atoms held. Those are the states that were stable in r²SCAN or might become so, and the hybrid hasn't tested any other charge. The valence-band top is the perfect cell's highest level, moved by r²SCAN's step from its k-point to the true top, and the gap of 2.5 eV is HSE06's by our DFT code.", "The study in r²SCAN has these doubts. The closed shell at a charge of 0 came out unstable beside a stable open one, from whose structure it wasn't started. So a lower form or spin of it may have been missed, and its energy and levels aren't settled. That charge may be the lowest in mid-gap, so the energy there isn't settled. With the Fermi level at the conduction-band bottom, Zn on Si's site and a distant vacancy of Zn together may cost less, so there this vacancy may turn into such a pair. The hybrid ran only on its structures, so a level beside a charge of 0 isn't settled here either.", "A hybrid can put a charge's structures and spins in another order than r²SCAN does, and tends to favour bonds between anions. So any other one that r²SCAN had relaxed was to be repeated too, if by r²SCAN's differences of energy it would come within 0.2 eV of being stable in HSE06, or within 0.8 eV where it has more such bonds than r²SCAN's choice. That added three runs, at a charge of +2 and 0, but none of them changes the stable states.", "The level (+2/+1) lies 0.63 eV above the valence-band top and 1.91 eV below the conduction-band bottom. (+1/−1) isn't settled, and came out 1.26 eV above the valence-band top and 1.28 eV below the conduction-band bottom. It takes more than one electron at once, but there the charge 0 lies 0.00 eV higher, so near that a negative U isn't shown.", "At a charge of −2, one Ag atom nearby moves 2.1 Å towards the site, and then has 5 S at 2.48 to 2.85 Å and 1 Zn at 2.90 Å, and two S have formed a bond of 2.10 Å. At a charge of −1, with one unpaired electron and 57% of the atoms' spin on two S and one Ag, one Ag atom nearby moves 2.3 Å towards the site, and then has 6 S at 2.53 to 3.06 Å and 1 Zn at 2.85 Å, and two S have formed a bond of 2.09 Å. At a charge of +1, with one unpaired electron and 78% of the atoms' spin on two S, one S atom nearby moves 2.1 Å, into the empty site, and then has 2 S at 2.07 Å. At a charge of +2, one S atom nearby moves 2.2 Å, into the empty site, and then has 3 S at 2.08 to 2.11 Å.", "At a charge of −2 at least one starting structure didn't settle, or rearranged the whole cell, and is left out. At a charge of −2 or above, the vacancy's holes can bond the anions around it in many ways. So further starting structures brought those anions together, or moved one towards the empty site. The most promising new structures, if any, were also relaxed in r²SCAN, and count where it finds them clearly lower. A still lower one isn't ruled out.", "At a charge of +2 it has in effect become S on Si's site beside a vacancy of S. No barrier to that change was calculated, so a plain vacancy may persist, with other levels. Only the nearest neighbours are listed, so longer bonds may be left out.", "HSE06 often makes so wide a gap too narrow, by a few tenths of an eV or, in the widest, by over 2 eV, so levels may lie further from one edge or both than is given, and one just inside the true gap may be missed.", "Separate calculations, on this crystal or similar ones, suggest that, at a charge of −1, −2, −3 or −4, the vacancy may have a lower structure than this search found, in which an atom of another element has left its own site for the empty one. So the values that this is estimated to change most aren't given, and others may be off by some tenths of an eV. The other values and notes are for the structures that were found, which may persist behind a barrier that wasn't calculated.", "The remaining notes are on the crystal's structure and ground state.", "The crystal lies 14 meV per atom above another structure of this formula, one from the Materials Project in space group Pc."], "on_the_method": {"known_error": "This sort of defect wasn't checked systematically, but donors' levels deeper than 0.1 eV were 0.3 eV from measured ones on average, and anion vacancies' 0.5 eV."}}, "run_times": {"this_property": ["Our DFT code, r²SCAN single point (16 atoms, 36 k-points): 12 s on 4 vCPUs (AMD EPYC).", "Our DFT code, HSE06 single point (16 atoms, 36 k-points): 84 s on 16 vCPUs (AMD EPYC).", "Our DFT code, r²SCAN single point with band energies (16 atoms, 54 k-points, bands at 4 k-points): 16 s on 4 vCPUs (AMD EPYC).", "Our DFT code, r²SCAN DFPT Γ-point phonons, permittivity and Born charges with their ground state (16 atoms, 48 k-points, 150-point k-mesh for the density and further k-points of its own for the field's response): 2.2 min on 16 vCPUs (AMD EPYC).", "pydefect, finite-size charge corrections, 64 runs: 2 to 3 s each on 4 vCPUs (AMD EPYC), summing to 2.5 min.", "Its runs, timed or not, include those on the perfect crystal, and the semilocal search for the defect's structures."]}}